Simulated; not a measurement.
{"formula": "Sc2Rh5AlB2", "space_group": "P4/mbm", "property": "surface energy and work function", "of": {"face": "(1 0 0)", "terminations": ["Sc, with Rh at 0.38 Å beneath it as cut", "B, with Rh at 0.50 Å beneath it as cut"]}, "method": {"name": "r²SCAN on a slab", "program": "dft", "known_error": "In our r²SCAN tests, work functions were 0.2 eV too low on average and up to 0.7 (37 faces of 16 crystals), and five elements' mean surface energies within 21% of measurement; compounds' are untested."}, "notes": ["The surface stress is rough: in our test on one face of a metal, it went from 0.8 to 1.9 N/m with the mesh and the thickness.", "The cut breaks 21.3 Sc–Rh (2.75 to 2.92 Å), 14.2 Rh–Rh (2.71 to 2.99 Å), 10.6 Sc–B (2.63 to 2.82 Å), 7.1 Rh–Al (2.60 Å) and 7.1 Rh–B (2.18 Å) bonds per nm², for the two new faces together.", "The slab's two sides differ, so its energy and stress are their means, and any pair of numbers is in the order of the terminations.", "The slab is bare and stoichiometric. A learned potential (PET-OMat) chose its cut and starting positions, from which r²SCAN relaxed it, with its middle held. A reconstruction may have been missed, and no other thickness was tried."], "structure": {"cell": {"a": 9.282, "c": 3.036}, "sites": [["Sc", "4g", 0.1751, 0.6751, 0], ["Rh", "2c", 0, 0.5, 0.5], ["Rh", "8j", 0.0707, 0.2163, 0.5], ["Al", "2a", 0, 0, 0], ["B", "4g", 0.3757, 0.8757, 0]], "relaxed_in": "r²SCAN", "starting_structure": "a calculated one from the Materials Cloud three-dimensional crystals database, as copied in the data set Massive Atomic Diversity", "slab": {"atoms": 40, "thickness_A": 18.6, "surface_cell": {"a": 3.04, "b": 9.28, "gamma": 90.0}}}, "values": {"mean_surface_energy_J_per_m2": 2.45, "work_function_eV": [4.21, 4.97], "mean_tensile_surface_stress_averaged_over_directions_N_per_m": 1.5, "outer_atoms_move_out_from_slab_middle_A": [{"Sc": -0.26}, {"B": -0.39}]}, "ground_state": {"method": "r²SCAN", "program": "dft", "energy_above_hull_meV_per_atom": 0, "magnetic_order": "none"}, "run_times": {"this_property": ["The learned potential PET-OMat, first guess at the structure, which DFT may not use (20 atoms): 8 s on 4 vCPUs (Intel Xeon).", "The learned potential PET-OMat, screening and relaxations of candidate slabs, 4 runs (at most 112 atoms): from 71 s (1 face) to 1.9 min (9 faces) on 16 vCPUs (AMD EPYC), summing to 6.0 min.", "r²SCAN relaxation in a fixed cell, 5 runs (cell with vacuum): from 37 s (40 atoms, 36 k-points, 5 steps) to 6.3 min (60 atoms, 24 k-points, 6 steps) on 16 vCPUs, summing to 15 min.", "r²SCAN single point, 8 runs: from 28 s (20 atoms, 756 k-points) to 5.2 min (60 atoms, 54 k-points, cell with vacuum) on 16 vCPUs, summing to 14 min.", "Together these used 9.2 vCPU-hours.", "These runs were for 5 cuts of its faces together."]}}